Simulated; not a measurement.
{"formula": "Ti2Pd3Au4", "space_group": "C2/m", "property": "Bader charges", "method": {"name": "r²SCAN, with Bader's analysis of the density", "program": "our DFT code", "known_error": "In our tests on over 100 crystals, our DFT code's and VASP's mean charges of an element differed by 0.01 e in the median, and by about 0.3 e at most, in perchlorates, where our DFT code's match a calculation with all the electrons."}, "notes": ["Sites are numbered by element in the order of the structure's list, and are given only where an element's atoms differ by 0.05 e or more.", "A Bader charge is not an oxidation state: in a salt it's usually smaller, and in an alloy it also counts how the atoms share the space.", "Our own script averages the atoms' charges, and gives any maximum of the density on a bond between two like atoms of a non-metal or metalloid to those atoms.", "Electrons between the atoms, as in an electride, count as an atom's unless the density has a maximum there.", "The values leave out spin–orbit coupling."], "values": {"mean_charges_e": {"Ti": 1.61, "Pd": -0.35, "Au": -0.54}, "charges_of_unlike_sites_e": {"Au1": -0.5, "Au2": -0.57}, "mean_basin_volumes_Å3": {"Ti": 9.8, "Pd": 16.4, "Au": 18.7}}, "structure": {"cell": {"a": 9.137, "b": 3.914, "c": 8.56, "beta": 110.24}, "sites": [["Ti", "4i", 0.3285, 0, 0.7667], ["Pd", "2a", 0, 0, 0], ["Pd", "4i", 0.325, 0, 0.4367], ["Au", "4i", 0.0028, 0, 0.3317], ["Au", "4i", 0.3341, 0, 0.1091]], "relaxed_in": "r²SCAN", "starting_structure": "a calculated one from the Alexandria database"}, "ground_state": {"method": "r²SCAN", "program": "our DFT code", "energy_above_hull_meV_per_atom": 3, "magnetic_order": "none"}, "run_times": {"this_property": ["Our DFT code, r²SCAN single point with Bader charges (9 atoms, 675 k-points): 15 s on 16 vCPUs (AMD EPYC)."]}}